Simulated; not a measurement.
{"formula": "ZrNb3C4", "space_group": "Cmmm", "property": "optical response and colour of a metal", "method": {"name": "r²SCAN", "program": "dft", "known_error": "In our tests on 21 metals, its reflectance near 633 nm missed the measured one by 4 percentage points in the median, but by 19 to 28 in copper, TiN and AuAl₂, and in an earlier test by 38 in VN."}, "notes": ["The spectrum is that of independent particles, without local fields or spin–orbit coupling. The free electrons' damping isn't calculated, but taken as 0.1 eV. The transitions between bands are smeared by 0.1 eV, and their lifetimes, which would smooth peaks and dips, are left out.", "A reflectance is a flat surface's at normal incidence, and the colour is that of its mirror reflection in daylight. They and ε are means over polarisations. The film is free-standing and has that mean ε, and the sunlight is AM1.5G. The sphere is far smaller than the wavelength, and a value for a range is a mean over photon energy. The dip is the lowest clear local minimum from 390 to 750 nm, and its place is only rough.", "The lowest plasmon is taken as the first energy at which ε₁ rises through zero with an ε₂ under 2, or under 5 if that zero is sharp. The strongest peak of energy loss can lie far higher. Over 8 eV ε₁ often grazes zero, so the plasmon can be many eV wide, and another zero could have counted. Its energy hasn't been tested against measurement."], "values": {"unscreened_plasma_energy_of_free_electrons_eV": 5.93, "polarisation_of_plasmon_and_onset": "none, as they are those of the mean ε", "lowest_plasmon_eV": 17.56, "interband_onset_eV": null, "reflectance_percent": {"450 nm": 34, "550 nm": 35, "633 nm": 42, "650 nm": 44}, "permittivity_at_633_nm": {"ε1": -0.25, "ε2": 9.6}, "dip_in_reflectance": {"wavelength_nm": 490, "reflectance_percent": 33}, "interband_ε2": {"0.5 eV": 54, "0.75 eV": 20, "1 eV": 12, "1.25 eV": 11, "1.5 eV": 10, "2 eV": 9.0, "3 eV": 9.9, "5 eV": 12}, "plasmonic_quality_−ε1/ε2_at_633_nm": 0.03, "colour_CIELAB": {"L*": 66, "a*": 6, "b*": 3, "C*": 7}, "sunlight_absorbed_by_an_opaque_piece_percent": 43, "daylight_through_a_10_nm_film_percent": 45, "width_of_hyperbolic_range_eV": 0.0, "absorption_of_a_small_sphere_in_water_um2_per_um3": {"400 to 700 nm": 17, "700 to 1350 nm": 8.7}, "mean_interband_ε2_from_800_to_2500_nm": 17}, "structure": {"cell": {"a": 6.421, "b": 9.056, "c": 3.206}, "sites": [["Zr", "2a", 0, 0, 0], ["Nb", "2b", 0.5, 0, 0], ["Nb", "4f", 0.25, 0.25, 0.5], ["C", "4h", 0.2572, 0, 0.5], ["C", "4i", 0, 0.2537, 0]], "relaxed_in": "r²SCAN", "starting_structure": "a calculated one from the Alexandria database"}, "ground_state": {"method": "r²SCAN", "program": "dft", "energy_above_hull_meV_per_atom": 9, "magnetic_order": "none"}, "notes_on_the_results": {"notes": ["The free electrons' plasma energy is 5.93 eV (6.0 along a, 5.9 along b and 5.9 along c). The mean ε₁ first rises through zero at 1.98 eV, but with an ε₂ of 9.5 that is too damped to count as a plasmon. The lowest zero that is sharp, or has little loss, is the plasmon at 17.56 eV.", "Up to 8 eV, the mean ε₂ of the transitions between bands has a local peak of 16 at 4.4 eV. It is already over 1 at 0.3 eV, the lowest energy that is looked at, so no onset is given. A clear window, in which it stays under 1 just above the plasmon, is looked for only where the plasmon lies under 5 eV.", "At 633 nm, by axis, ε is 0.19 + 9.6i along a, −0.75 + 9.2i along b and −0.19 + 10i along c.", "Between 0.5 and 5 eV, a small sphere of it in water absorbs with its most prominent peak at 2.12 eV, where its cross-section for each volume is 20 μm² per μm³ and ε is 0.74 + 8.6i for the polarisation that absorbs most. By 5 eV that cross-section has risen further, to 41. The sphere's plasmon needs ε₁ near −3.5 and a small ε₂.", "From 4.60 eV to 5.08 eV, ε₁ is negative for one polarisation and positive for another, and that is the widest of several such stretches. But to count as hyperbolic it has to be larger in size than ε₂ in both, and no such range is 0.05 eV wide. Within that stretch it comes nearest at 4.76 eV, where ε is 0.52 + 14i along a, −0.65 + 14i along b and 0.64 + 14i along c."]}, "run_times": {"this_property": ["r²SCAN single point with independent-particle optics (8 atoms, 600 k-points, 51 empty bands): 36 min on 4 vCPUs (AMD EPYC)."]}}